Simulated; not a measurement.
{"formula": "Y4GaS2", "space_group": "Cmcm", "property": "magnetic moments under pressure", "method": {"name": "r²SCAN, from cells of slightly less and more volume with the shape and atoms relaxed, at 0 K", "program": "dft", "known_error": "In our tests of r²SCAN on three strongly magnetic metals, the net moment's fall with pressure was within 12% of the measured one in two of them, but three times too small in YFe₂, and in 29 crystals whose d ln m/d ln V was 1 or more, another meta-GGA found no magnetic order in half, and typically differed by a factor of two in the rest."}, "caution": "The crystal's structure or ground state is in some doubt; see the notes after the results.", "values": {"log_moment_slope_with_log_volume": null, "hydrostatic_bulk_modulus_GPa": 78.0}, "structure": {"cell": {"a": 3.901, "b": 12.951, "c": 13.351}, "sites": [["Y", "4a", 0, 0, 0], ["Y", "4c", 0, 0.4388, 0.25], ["Y", "8f", 0, 0.2716, 0.6207], ["Ga", "4c", 0, 0.1087, 0.25], ["S", "8f", 0, 0.3644, 0.0598]], "relaxed_in": "r²SCAN", "starting_structure": "a calculated one from the Alexandria database"}, "ground_state": {"method": "r²SCAN", "program": "dft", "energy_above_hull_meV_per_atom": 2, "magnetic_order": "ferromagnetic", "kind_of_order_is_decided_in_this_method": false}, "notes_on_the_results": {"notes": ["With 2% less and more volume (steps of 0.02 in ln V), and the shape and atoms relaxed, in the same magnetic order, the pressure changes by +1.62 and −1.49 GPa, which is a bulk modulus of 78.0 GPa. Each 1% of volume changes a by 0.36%, b by 0.31% and c by 0.34%.", "The moments are too weak for a slope, at 0.037 μB per atom. From the squeezed cell to the stretched one, the integral of the spin density's size is 0.039, 0.037 and 0.031 μB per atom.", "The remaining notes are on the crystal's structure and ground state.", "DFT often gives a metal weak moments that the real one lacks, so this one's may not be real."]}, "run_times": {"this_property": ["r²SCAN relaxation in a fixed cell, 6 runs (14 atoms, 324 k-points, spin-polarised): from 59 s (2 steps) to 2.0 min (4 steps) on 16 vCPUs (AMD EPYC), summing to 8.4 min."]}}